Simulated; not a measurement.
{"material": "amorphous SiO₂/largely crystalline HfO₂ with an oxide layer of Al", "family": "dipole layers between amorphous silica and largely crystalline hafnia", "design": {"dopant": "Al", "codopant": null, "share": 50}, "added_cations_1e14_per_cm2": {"Al": 7.26}, "method": "Learned potentials made this structure. NEP89 quenched the two films, and PET-MAD relaxed them, and then, with every mass set to 25 u, melted the middle of the stack at 5000 K, held it at 3200 K for 4.5 ps, cooled it to 1400 K in 9 ps and then to 100 K, and relaxed it. r²SCAN at 500 eV (PAW, Γ point, dipole correction) then relaxed it for up to 12 steps, towards 0.12 eV/Å. Atoms tagged 0 stayed where the potentials put them, and those tagged 2 moved as one body. The undoped stacks' and crystalline oxides' values were calculated beforehand in the DFT code, with the same PAW files. A threshold shift is the vacuum step of a blank, which is the same stack with a layer of HfO₂, less this stack's.", "check_against_measurements": "This method missed its check: for six elements, differences between mean shifts were 0.32 V off, where 0.25 was allowed and predicting no change gives 0.44. That supports a large change's direction, and not its size. The other quantities are unchecked. Measured with Al alone, in other stacks: +40 mV for each 10¹⁴/cm² (Suarez-Segovia et al., IEEE Electron Device Letters), and +0.12 V for 0.56 nm of its oxide (Zheng et al., IEEE Transactions on Electron Devices, 2022).", "limits": "There is no silicon channel, gate metal or fixed charge, and the layer was put at the interface by hand. The potentials have no explicit long-range electrostatics. PET-MAD's energies favour large dipoles more than r²SCAN's do, so it probably exaggerates differences between layers. The slab's free faces can set its gap. The melt's height is fixed by an assumed volume for each oxide, which the added thickness mostly repeats.", "note": "This is one small glass. Its step scatters from glass to glass by 0.6 to 1.2 V, depending on the layer, so only the mean of many is a prediction. A state's shares are as the DFT code divides it among the atoms, and another division would give other shares.", "zero_of_the_shifts": "The blank only adds HfO₂ to HfO₂, which should shift nothing, yet its vacuum step lies 0.26 ± 0.05 V from that of the stack with no layer, for an unknown cause. So the zero of these shifts is unsure by about that much, and those from the blank were mostly more negative than the measured ones.", "threshold_shift_of_all_cells_V": {"mean": 0.183, "standard_error": 0.08, "cells": 128, "mean_from_the_stack_with_no_layer": 0.448}, "r2SCAN": {"vacuum_step_hafnia_less_silica_eV": -1.992, "slab_gap_eV": 3.727, "highest_filled_state_shares": {"O": 0.95, "Si": 0.0, "Hf": 0.05, "Al": 0.0}, "lowest_empty_state_shares": {"O": 0.4, "Si": 0.0, "Hf": 0.6, "Al": 0.0}, "threshold_shift_V": 0.603, "largest_force_left_eV_per_angstrom": 0.101, "dopants": {"Al": {"effective_coordination_number": 3.85, "oxygen_bond_angstrom": 1.759, "share_of_its_oxygens_on_Si": 0.35, "share_of_its_oxygens_on_Hf": 0.45}}, "Si_O_Si_bridges": 44, "oxygens_on_one_Si": 8, "O_O_bonds": 0}, "structure_from_the_learned_potentials": {"cell_angstrom": [10.5, 10.5, 28.0], "elements": "O O O Si O O Si Si O O O O O O Si O O Si Si O O O Si O O Si Si Si Si O O O Si Si O O O O O O O O O Si O Si O O O O O O Si Si Si O Si O Si O Si O O Si O Si Si O O O O O O O Hf O O O Hf O O O Hf O O O O Hf Hf Hf O Hf Hf Hf O Hf Hf O Hf O Hf Hf O O O Hf Hf O O O O O Hf O O O Hf O O O Hf Hf O Hf O Hf Hf O O O O O O O O O Hf O O O O O O O Al Al Al O Al O O O O O O O Al O O Al Al O Al O", "tags": "00101011101100111000011000001111010101111000110011001100011111110000110021212221121112122211212111211121221221111212221222212111111222112222121211111111111111111111", "positions_angstrom": [[1.993, 1.491, 8.624], [4.124, 2.274, 7.227], [2.293, 8.512, 12.423], [9.264, 4.665, 5.702], [8.977, 8.961, 9.991], [5.684, 2.677, 5.195], [4.675, 10.045, 9.305], [3.463, 4.082, 10.974], [8.071, 0.868, 9.958], [8.797, 4.752, 7.257], [4.213, 6.582, 17.269], [0.826, 5.727, 9.378], [2.145, 7.383, 7.687], [10.11, 0.345, 8.379], [6.436, 5.053, 10.548], [10.156, 9.207, 12.383], [3.3, 3.686, 9.429], [0.971, 0.713, 7.616], [4.201, 2.12, 5.621], [4.209, 0.537, 5.259], [8.827, 8.846, 5.712], [3.538, 2.681, 11.81], [8.726, 10.266, 8.982], [0.707, 1.694, 6.333], [6.186, 9.282, 5.692], [2.077, 8.446, 6.454], [9.853, 7.606, 6.022], [4.667, 9.713, 6.08], [4.378, 1.361, 11.396], [4.789, 7.931, 12.3], [7.545, 4.23, 11.402], [6.695, 4.699, 8.97], [0.854, 7.152, 8.651], [8.932, 3.453, 11.028], [7.365, 2.613, 7.326], [4.916, 4.771, 11.017], [4.688, 10.034, 7.668], [3.696, 8.976, 10.083], [10.451, 6.856, 11.577], [0.869, 8.333, 9.791], [3.946, 0.019, 12.205], [10.065, 7.369, 7.648], [2.804, 2.816, 5.048], [7.881, 3.848, 8.244], [4.201, 1.037, 9.795], [6.979, 0.378, 11.061], [1.689, 9.894, 7.059], [1.978, 3.761, 7.325], [10.246, 4.34, 11.388], [6.633, 6.628, 10.895], [3.549, 8.567, 5.779], [7.71, 10.076, 7.715], [3.667, 8.959, 11.742], [0.738, 5.514, 10.988], [2.926, 2.761, 8.194], [8.186, 3.61, 5.029], [1.425, 3.113, 5.94], [6.088, 9.84, 10.113], [7.613, 7.742, 14.692], [7.647, 10.258, 12.337], [6.122, 7.04, 12.394], [9.122, 2.238, 12.044], [5.984, 1.59, 11.554], [10.189, 8.374, 10.929], [9.304, 6.249, 5.286], [7.235, 2.443, 5.704], [7.643, 9.903, 6.105], [7.726, 0.898, 5.413], [8.882, 3.306, 9.41], [2.25, 5.075, 11.474], [0.268, 4.088, 5.369], [0.856, 7.983, 5.47], [8.353, 4.832, 22.918], [9.11, 8.35, 19.26], [1.809, 3.079, 22.542], [7.965, 3.425, 14.416], [8.351, 1.332, 22.914], [0.338, 10.08, 21.157], [9.724, 8.329, 21.443], [4.274, 10.078, 17.265], [8.363, 6.228, 14.792], [0.336, 3.081, 21.155], [5.377, 8.335, 17.324], [8.555, 0.989, 14.505], [9.529, 1.35, 19.312], [3.061, 10.087, 20.959], [1.675, 10.474, 17.084], [1.81, 10.08, 22.544], [1.81, 6.578, 22.538], [7.061, 6.579, 22.546], [7.351, 2.189, 17.053], [3.011, 3.131, 18.804], [4.476, 8.332, 21.441], [2.861, 10.084, 18.729], [3.104, 8.332, 22.91], [8.303, 10.208, 18.872], [8.369, 6.476, 18.77], [5.804, 4.509, 15.707], [7.057, 3.079, 22.543], [7.848, 5.09, 17.291], [8.082, 3.104, 18.792], [0.213, 4.715, 17.586], [0.661, 1.331, 22.97], [9.684, 3.047, 17.422], [3.104, 4.829, 22.909], [9.724, 1.33, 21.443], [0.37, 1.423, 17.701], [5.913, 8.334, 22.971], [5.586, 3.079, 21.153], [8.775, 8.827, 14.944], [9.63, 10.267, 17.287], [1.674, 3.045, 17.086], [5.646, 1.158, 17.692], [3.062, 6.581, 20.955], [6.942, 1.348, 19.262], [5.588, 6.582, 21.156], [4.471, 1.329, 21.443], [0.663, 4.833, 22.968], [9.971, 6.696, 17.136], [8.312, 10.08, 20.96], [7.059, 10.08, 22.543], [9.722, 4.83, 21.443], [8.354, 8.33, 22.916], [5.781, 5.114, 17.728], [0.663, 8.327, 22.969], [2.962, 6.684, 18.839], [0.446, 9.001, 16.406], [6.496, 7.054, 18.415], [3.191, 3.508, 14.792], [4.214, 1.309, 19.229], [9.537, 4.838, 19.322], [8.31, 6.58, 20.96], [0.338, 6.579, 21.149], [5.912, 4.83, 22.968], [6.757, 9.826, 17.663], [1.781, 4.986, 18.756], [4.475, 4.83, 21.439], [5.91, 1.329, 22.969], [3.057, 3.076, 20.956], [3.103, 1.332, 22.918], [4.204, 4.873, 19.286], [8.308, 3.084, 20.959], [1.802, 8.213, 18.136], [5.59, 10.081, 21.15], [9.362, 2.419, 13.749], [1.015, 8.736, 13.53], [7.05, 4.93, 14.528], [0.559, 4.892, 15.574], [8.84, 9.998, 13.546], [6.764, 4.486, 19.345], [6.073, 5.734, 13.34], [0.71, 9.964, 14.723], [4.176, 8.395, 19.277], [6.345, 7.805, 15.662], [4.553, 3.1, 17.418], [7.273, 7.927, 13.133], [4.636, 3.176, 15.573], [0.394, 2.474, 14.455], [1.741, 1.431, 19.141], [10.07, 6.301, 15.348], [1.563, 3.422, 15.218], [5.582, 1.675, 15.419], [7.323, 1.99, 15.307], [0.678, 7.499, 14.789]]}, "structure_after_r2SCAN": {"cell_angstrom": [10.5, 10.5, 28.0], "elements": "O O O Si O O Si Si O O O O O O Si O O Si Si O O O Si O O Si Si Si Si O O O Si Si O O O O O O O O O Si O Si O O O O O O Si Si Si O Si O Si O Si O O Si O Si Si O O O O O O O Hf O O O Hf O O O Hf O O O O Hf Hf Hf O Hf Hf Hf O Hf Hf O Hf O Hf Hf O O O Hf Hf O O O O O Hf O O O Hf O O O Hf Hf O Hf O Hf Hf O O O O O O O O O Hf O O O O O O O Al Al Al O Al O O O O O O O Al O O Al Al O Al O", "tags": "00101011101100111000011000001111010101111000110011001100011111110000110021212221121112122211212111211121221221111212221222212111111222112222121211111111111111111111", "positions_angstrom": [[1.993, 1.491, 8.624], [4.124, 2.274, 7.227], [2.361, 8.502, 12.342], [9.264, 4.665, 5.702], [8.961, 8.981, 9.978], [5.684, 2.677, 5.195], [4.687, 10.072, 9.287], [3.437, 4.085, 10.969], [8.064, 0.908, 9.928], [8.797, 4.752, 7.257], [4.406, 6.655, 17.042], [0.805, 5.74, 9.397], [2.145, 7.383, 7.687], [10.11, 0.345, 8.379], [6.403, 5.013, 10.514], [10.239, 9.344, 12.285], [3.29, 3.705, 9.422], [0.971, 0.713, 7.616], [4.201, 2.12, 5.621], [4.209, 0.537, 5.259], [8.827, 8.846, 5.712], [3.476, 2.673, 11.785], [8.718, 10.287, 8.97], [0.707, 1.694, 6.333], [6.186, 9.282, 5.692], [2.077, 8.446, 6.454], [9.853, 7.606, 6.022], [4.667, 9.713, 6.08], [4.364, 1.39, 11.364], [4.89, 8.006, 12.254], [7.539, 4.22, 11.373], [6.65, 4.628, 8.951], [0.854, 7.152, 8.651], [8.952, 3.487, 10.995], [7.365, 2.613, 7.326], [4.904, 4.737, 11.044], [4.688, 10.034, 7.668], [3.725, 8.985, 10.045], [10.461, 6.93, 11.578], [0.874, 8.359, 9.758], [3.969, 0.042, 12.176], [10.065, 7.369, 7.648], [2.804, 2.816, 5.048], [7.881, 3.848, 8.244], [4.196, 1.059, 9.767], [6.968, 0.45, 11.037], [1.689, 9.894, 7.059], [1.978, 3.761, 7.325], [10.205, 4.43, 11.441], [6.596, 6.608, 10.738], [3.549, 8.567, 5.779], [7.71, 10.076, 7.715], [3.729, 8.985, 11.693], [0.73, 5.566, 11.006], [2.926, 2.761, 8.194], [8.186, 3.61, 5.029], [1.425, 3.113, 5.94], [6.088, 9.886, 10.118], [7.745, 7.81, 14.426], [7.621, 10.363, 12.34], [6.208, 7.095, 12.24], [9.224, 2.23, 11.937], [5.965, 1.666, 11.508], [10.201, 8.429, 10.887], [9.304, 6.249, 5.286], [7.235, 2.443, 5.704], [7.643, 9.903, 6.105], [7.726, 0.898, 5.413], [8.925, 3.35, 9.386], [2.235, 5.093, 11.476], [0.268, 4.088, 5.369], [0.856, 7.983, 5.47], [8.556, 4.913, 22.693], [9.293, 8.428, 19.043], [2.012, 3.16, 22.317], [8.165, 3.52, 14.239], [8.554, 1.414, 22.688], [0.54, 10.162, 20.932], [9.926, 8.411, 21.218], [4.447, 10.162, 17.031], [8.503, 6.311, 14.596], [0.538, 3.163, 20.93], [5.551, 8.422, 17.057], [8.759, 1.095, 14.401], [9.726, 1.425, 19.092], [3.263, 10.168, 20.734], [1.844, 10.508, 16.936], [2.012, 10.162, 22.319], [2.013, 6.66, 22.313], [7.263, 6.661, 22.321], [7.533, 2.281, 16.857], [3.195, 3.215, 18.578], [4.678, 8.413, 21.215], [3.068, 10.169, 18.518], [3.306, 8.413, 22.685], [8.482, 10.29, 18.648], [8.544, 6.545, 18.562], [6.001, 4.565, 15.528], [7.259, 3.161, 22.318], [8.052, 5.135, 17.084], [8.274, 3.199, 18.576], [0.404, 4.789, 17.372], [0.864, 1.412, 22.745], [9.882, 3.126, 17.221], [3.307, 4.911, 22.683], [9.926, 1.412, 21.218], [0.561, 1.49, 17.48], [6.115, 8.415, 22.745], [5.788, 3.16, 20.927], [8.865, 8.913, 14.739], [9.799, 10.342, 17.087], [1.863, 3.127, 16.86], [5.831, 1.227, 17.476], [3.265, 6.663, 20.729], [7.129, 1.433, 19.048], [5.791, 6.663, 20.931], [4.674, 1.411, 21.218], [0.865, 4.914, 22.743], [10.13, 6.779, 16.938], [8.514, 10.162, 20.734], [7.262, 10.162, 22.317], [9.924, 4.912, 21.218], [8.557, 8.412, 22.691], [5.973, 5.21, 17.516], [0.866, 8.409, 22.744], [3.174, 6.761, 18.622], [0.607, 9.023, 16.282], [6.699, 7.143, 18.122], [3.382, 3.648, 14.597], [4.412, 1.378, 19.013], [9.751, 4.922, 19.104], [8.513, 6.662, 20.735], [0.541, 6.661, 20.923], [6.114, 4.911, 22.742], [6.924, 9.894, 17.461], [1.988, 5.066, 18.521], [4.677, 4.911, 21.213], [6.112, 1.411, 22.744], [3.26, 3.157, 20.73], [3.305, 1.413, 22.693], [4.419, 4.948, 19.065], [8.51, 3.165, 20.733], [1.983, 8.252, 17.948], [5.793, 10.163, 20.925], [9.563, 2.499, 13.611], [1.097, 8.836, 13.42], [7.224, 5.002, 14.337], [0.704, 4.966, 15.352], [8.934, 10.127, 13.413], [6.996, 4.634, 19.155], [6.183, 5.823, 13.23], [0.868, 10.041, 14.636], [4.381, 8.474, 19.053], [6.456, 7.903, 15.369], [4.72, 3.163, 17.202], [7.464, 7.936, 12.848], [4.814, 3.256, 15.367], [0.616, 2.537, 14.256], [1.937, 1.534, 18.92], [10.197, 6.367, 15.159], [1.754, 3.522, 15.008], [5.76, 1.757, 15.219], [7.492, 2.099, 15.118], [0.782, 7.578, 14.634]]}, "run_times": ["melt and quench of 2 cells with the learned potential PET-MAD, 64 runs (164 atoms): 2,243 to 5,578 s each on 4 vCPUs (AMD EPYC, Intel Xeon).", "r²SCAN relaxation, 128 runs (164 atoms): 92 to 671 s each on 16 vCPUs (AMD EPYC, Intel Xeon).", "HSE06 single point, 4 runs (164 atoms): 344 to 856 s each on 16 vCPUs (AMD EPYC, Intel Xeon)."]}